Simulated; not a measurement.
{"formula": "SrBiGaO4", "space_group": "Cmcm", "property": "relaxed structure and formation energy", "method": {"name": "r²SCAN", "program": "dft", "known_error": "On oxides and halides in our tests, it missed measured formation enthalpies by 0.07 eV per atom and volumes by 1% on average. Its competing phases and elements may have used any of our builds. Put on one zero, their energies agreed within 0.13 meV per atom in nine of ten, but about one magnetic run in fifty ended in another state."}, "notes": ["A learned potential took the relaxation's first steps, and DFT finished it. No distortion of lower symmetry was looked for, except any that an order of spins or orbitals brings, so the crystal may be unstable against one.", "The values with spin–orbit coupling rest on a further run, with no atom moved. All the others leave it out. In our tests on four compounds of Pb, formation energies lay 0.12 eV per atom below measured enthalpies on average without the coupling, and 0.03 below with it.", "The hull is built from a list of measured and predicted phases of these elements, in the same method. Most of those were relaxed by a learned potential and then loosely by DFT, which in a few left the potential's cell as it was.", "Without spin–orbit coupling, which lowers free atoms of Tl, Pb, Bi and Po, the cohesive energy is too high.", "A label such as O1 counts that element's sites, in the structure's order.", "Our list of phases has no other structure of this formula, so none was compared.", "With spin–orbit coupling a gap in r²SCAN is usually too narrow, so it needn't be nearer the real one than the gap without."], "values": {"formation_energy_eV_per_atom": -2.054, "energy_above_hull_meV_per_atom": 106, "cohesive_energy_eV_per_atom": 4.67, "band_gap_eV": 2.31, "gap_is_direct": false, "least_direct_gap_eV": 2.75, "density_g_per_cm3": 6.41, "volume_Å3_per_atom": 15.93, "magnetic_order": "none", "formation_energy_with_spin_orbit_eV_per_atom": -1.993, "band_gap_with_spin_orbit_eV": 1.95, "least_direct_gap_with_spin_orbit_eV": 2.41, "dimensions_of_bonding": 3, "is_polar": false, "nearest_neighbours_Å": {"Ga–O": 1.8, "Bi–O": 2.15, "Sr–O": 2.54}, "neighbours": {"Sr": "6 O (2 at 2.54 and 4 at 2.56 Å) [SrO₆ octahedron, angles 84 to 96°]", "Bi": "4 O (2 at 2.15 and 2 at 2.31 Å) [BiO₄, with angles of 79, 102 and 150°]", "Ga": "4 O (2 at 1.80 and 2 at 1.92 Å) [GaO₄ tetrahedron, angles 90 to 117°]", "O1": "1 Ga at 1.80 Å, 1 Bi at 2.31 Å and 1 Sr at 2.54 Å", "O2": "1 Ga at 1.92 Å, 1 Bi at 2.15 Å (Ga–O–Bi 95°) and 2 Sr at 2.56 Å"}, "shortest_distances_of_other_pairs_Å": {"Bi–Ga": 3.01, "Sr–Bi": 3.64, "Sr–Sr": 3.77, "Sr–Ga": 3.86}, "lowest_mixture_of_other_formulas": [{"formula": "SrBi2O4", "space_group": "C2/m", "share_of_atoms": 0.438, "formation_energy_eV_per_atom": -1.855, "structure_is_from": "the Materials Project"}, {"formula": "Sr6Bi2Ga12O27", "space_group": "R3", "share_of_atoms": 0.42, "formation_energy_eV_per_atom": -2.347, "structure_is_by_analogy": true}, {"formula": "Sr3Ga4O9", "space_group": "P-1", "share_of_atoms": 0.143, "formation_energy_eV_per_atom": -2.548, "structure_is_from": "the Materials Project"}], "energy_above_that_mixture_meV_per_atom": 106}, "structure": {"cell": {"a": 6.179, "b": 9.577, "c": 7.538}, "sites": [["Sr", "4a", 0, 0, 0], ["Bi", "4c", 0, 0.3252, 0.25], ["Ga", "4c", 0, 0.6396, 0.25], ["O", "8f", 0, 0.2622, 0.5464], ["O", "8g", 0.2205, 0.4983, 0.25]], "relaxed_in": "r²SCAN", "before_relaxation": {"source": "a calculated one from the Alexandria database", "space_group": "Cmcm", "cell": {"a": 6.318, "b": 9.794, "c": 7.517}, "sites": [["Sr", "4a", 0, 0, 0], ["Bi", "4c", 0, 0.3327, 0.25], ["Ga", "4c", 0, 0.6446, 0.25], ["O", "8f", 0, 0.2565, 0.5442], ["O", "8g", 0.2208, 0.5057, 0.25]]}}, "notes_on_the_results": {"notes": ["Through its 6 O, Sr shares edges with 2 Sr, and corners with 6 Bi and 6 Ga. Through its 4 O, Bi shares an edge with 1 Ga, and corners with 6 Sr and 2 Ga. Through its 4 O, Ga shares an edge with 1 Bi, and corners with 6 Sr and 2 Bi.", "The formation energy is relative to fcc Sr (ferromagnetic in r²SCAN, unlike the real metal; the moments lower that metal by about 8 meV per Sr atom), rhombohedral Bi, α-Ga and O₂ molecules.", "No moments survive from a start with parallel spins.", "The band gap is indirect, from a point near k = (0.03, 0.98, 0.46) to the zone-boundary point k = (0, 1, 0). The least direct gap lies at the zone-boundary point k = (0, 1, 0). Here k is in the reciprocal axes of the conventional cell.", "Without spin–orbit coupling, a wide gap in r²SCAN of an oxide of Bi is typically within about 10% of the measured edge of absorption."]}, "run_times": {"relaxation_and_ground_state": ["The learned potential PET-MAD, first guess at the structure, which DFT may not use (14 atoms): 14 s on 4 vCPUs (AMD EPYC).", "r²SCAN single point, 3 runs (14 atoms): from 7 s (36 k-points) to 16 s (180 k-points) on 4 vCPUs (AMD EPYC), summing to 37 s.", "r²SCAN relaxation (14 atoms, 48 k-points, 6 steps): 20 s on 4 vCPUs (AMD EPYC).", "r²SCAN single point with band energies, 5 runs (14 atoms, 48 k-points): from 8 s (bands at 7 k-points) to 18 s (bands at 64 k-points) on 4 vCPUs, summing to 57 s.", "r²SCAN+SOC single point with band energies, 2 runs (14 atoms, 36 k-points): 9 s (bands at 12 k-points) and 10 s (with a search for the band edges over many further k-points) on 16 vCPUs (AMD EPYC).", "Together these used 14 vCPU-minutes."]}}